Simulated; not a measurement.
{"formula": "Ba4Au3Bi", "space_group": "I4/mmm", "property": "Mössbauer parameters", "of": {"nucleus": "197Au"}, "method": {"name": "r²SCAN", "program": "dft", "known_error": "Those of linear gold(I) were 11 to 38% too small, and those of square-planar gold(III) up to 1.9 mm/s off, most of all where the measured one is near zero."}, "notes": ["Spin–orbit coupling is left out, which can move the gradients at and beside Au and Bi. In our tests it moved some heavy elements' by next to nothing, and Bi's in Bi₂Se₃ by over half.", "The line was fitted to shifts from −1.47 to +2.45 mm/s, so one outside that range may be further off."], "values": {"sites": {"Au1": {"isomer_shift_mm_per_s": null, "quadrupole_splitting_mm_per_s": -0.38, "Vzz_1e21_V_per_m2": -3.61, "asymmetry": 0, "Vzz_axis": "along c"}, "Au2": {"isomer_shift_mm_per_s": null, "quadrupole_splitting_mm_per_s": 0.72, "Vzz_1e21_V_per_m2": 6.83, "asymmetry": 0, "Vzz_axis": "along c"}}}, "structure": {"cell": {"a": 5.783, "c": 16.391}, "sites": [["Ba", "8g", 0, 0.5, 0.1285], ["Au", "2a", 0, 0, 0], ["Au", "4e", 0, 0, 0.2447], ["Bi", "2b", 0, 0, 0.5]], "relaxed_in": "r²SCAN", "starting_structure": "a calculated one from the Alexandria database"}, "ground_state": {"method": "r²SCAN", "program": "dft", "energy_above_hull_meV_per_atom": 67, "magnetic_order": "none"}, "notes_on_the_results": {"notes": ["The parameters are for atoms at rest. Velocities are for the γ ray of 77.3 keV. The splitting has the sign of eQVzz, for the ground level's tabulated quadrupole moment Q of +547 mb (Stone, IAEA, INDC(NDS)-0833, 2021). A site's number counts its element's sites in the structure's order.", "At Au1 the isomer shift comes out as +7.24 mm/s.", "At Au2 the isomer shift comes out as +7.18 mm/s.", "By Löwdin's projections in the DFT code, Au1's d orbitals hold 9.78 electrons, and dxy + dx²−y² − (dxz + dyz)/2 − dz² is +0.01, with z along the axis of Vzz; Au2's d orbitals hold 9.74 electrons, and dxy + dx²−y² − (dxz + dyz)/2 − dz² is −0.01, with z along the axis of Vzz. These counts move charge from anions to cations, so they compare only between sites with like neighbours, and to about 0.03 electron. A positive imbalance makes Vzz more positive, but uneven p orbitals, which aren't counted, often outweigh it.", "The isomer shift is against a source in Pt, from the density at the nucleus by a straight line that is fitted to the measured shifts of 12 sites. It misses those by nearly a fifth of their range, so the shift isn't given as a value."]}, "run_times": {"this_property": ["r²SCAN single point with electric field gradients (8 atoms, 1,600 k-points): 88 s on 4 vCPUs (Intel Xeon).", "r²SCAN single point with electric field gradients on a coarser k-mesh as a check (8 atoms, 800 k-points): 57 s on 4 vCPUs (Intel Xeon).", "r²SCAN single point (8 atoms, 392 k-points): 26 s on 4 vCPUs (AMD EPYC).", "Together these used 11 vCPU-minutes."]}}